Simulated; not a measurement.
{"formula": "BaSrNb4O12", "space_group": "P4/mmm", "property": "surface energy and band edges", "of": {"face": "(1 1 0)", "terminations": ["Nb4O8, with BaSrO4 at 1.99 Å beneath it as cut", "BaSrO4, with Nb4O8 at 1.99 Å beneath it as cut"]}, "method": {"name": "r²SCAN on a slab", "program": "dft"}, "notes": ["The cut breaks 6.3 Ba–O (2.81 to 2.85 Å), 6.3 Nb–O (1.99 Å) and 6.3 Sr–O (2.77 to 2.81 Å) bonds per nm², for the two new faces together.", "The slab's two sides differ, so its energy and stress are their means, and any pair of numbers is in the order of the terminations.", "The slab is bare and stoichiometric. A learned potential (PET-OMat) chose its cut.", "The remaining notes are on the crystal's structure and ground state.", "The gap in r²SCAN is typically 20 to 30% too narrow, by our tests."], "caution": "Some of these results are doubtful; see the notes after them.", "structure": {"cell": {"a": 5.622, "c": 7.949}, "sites": [["Ba", "1a", 0, 0, 0], ["Sr", "1d", 0.5, 0.5, 0.5], ["Nb", "4i", 0, 0.5, 0.252], ["O", "2e", 0, 0.5, 0.5], ["O", "2f", 0, 0.5, 0], ["O", "8r", 0.2518, 0.2518, 0.2546]], "relaxed_in": "r²SCAN", "starting_structure": "a calculated one from the Materials Project", "slab": {"atoms": 90, "thickness_A": 19.9, "surface_cell": {"a": 7.95, "b": 7.95, "gamma": 90.0}}}, "values": {"mean_surface_energy_J_per_m2": null, "ionisation_energy_eV": null, "electron_affinity_eV": null}, "ground_state": {"method": "r²SCAN", "program": "dft", "energy_above_hull_meV_per_atom": 86, "magnetic_order": "none"}, "notes_on_the_results": {"notes": ["As cut, the slab has an electric field inside, from a polar cut or from charge that passes between its sides, and it wasn't relaxed. Another termination of this face needn't have one. Such a field tilts a slab's levels, and makes its energy depend on its thickness. So its figures are unreliable, and none is given as a value."], "on_the_method": {"known_error": "None applies, since it gives no value."}}, "run_times": {"this_property": ["The learned potential PET-OMat, first guess at the structure, which DFT may not use (18 atoms): 10 s on 4 vCPUs (AMD EPYC).", "The learned potential PET-OMat, screening and relaxations of candidate slabs, 4 runs (at most 128 atoms): from 61 s (1 face) to 8.7 min (12 faces) on 16 vCPUs (AMD EPYC), summing to 13 min.", "r²SCAN single point, 16 runs: from 14 s (36 atoms, 12 k-points, cell with vacuum) to 5.0 min (90 atoms, 49 k-points, cell with vacuum) on 16 vCPUs, summing to 16 min.", "r²SCAN single point, 5 runs: from 9 s (18 atoms, 60 k-points) to 52 s (18 atoms, 66 k-points) on 4 vCPUs, summing to 2.5 min.", "r²SCAN relaxation in a fixed cell, 8 runs (cell with vacuum): from 22 s (36 atoms, 9 k-points, 9 steps) to 2.1 min (144 atoms, 4 k-points, 9 steps) on 16 vCPUs, summing to 9.7 min.", "r²SCAN single point with band energies, 4 runs (cell with vacuum): from 72 s (54 atoms, 12 k-points, bands at 22 k-points) to 3.8 min (144 atoms, 6 k-points, bands at 14 k-points) on 16 vCPUs, summing to 9.4 min.", "r²SCAN single point with band energies (18 atoms, 32 k-points, bands at 1 k-point): 15 s on 4 vCPUs (Intel Xeon).", "HSE06 single point, 5 runs: from 18 s (18 atoms, 32 k-points) to 4.7 min (72 atoms, 6 k-points, cell with vacuum) on 16 vCPUs, summing to 13 min.", "Together these used 16 vCPU-hours.", "These runs were for 5 cuts of its faces together."]}}